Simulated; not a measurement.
{"formula": "NbSb3(PO4)6", "space_group": "R3", "property": "spin–orbit splittings at the band edges", "method": {"name": "r²SCAN with spin–orbit coupling", "program": "dft", "known_error": "In our tests on 11 semiconductors with no atom heavier than tellurium, r²SCAN's split-off energies were typically 5% under the measured ones (in Carrier and Wei, arXiv:cond-mat/0403409), while its gaps are usually too narrow, and its spin splittings have had only one test against measurement (Sakano et al., arXiv:1205.3005)."}, "notes": ["The bands, and so the gap, were made self-consistent with spin–orbit coupling, with no atom moved.", "Coordinates of k are in the reciprocal axes of the conventional cell.", "The remaining notes are on the crystal's structure and ground state.", "The gap in r²SCAN is typically 20 to 30% too narrow, by our tests."], "values": {"r²SCAN_gap_without_the_coupling_eV": 1.8, "r²SCAN_gap_with_the_coupling_eV": 1.8, "valence_top_at": "zone-boundary point k = (0.5, 0, 0.5)", "conduction_bottom_at": "Γ", "valence_spin_splitting_meV": 0, "valence_spin_splitting_coefficient_α_eV_Å": "under 0.05", "conduction_spin_splitting_meV": 0, "conduction_spin_splitting_coefficient_α_eV_Å": "under 0.05"}, "structure": {"cell": {"a": 8.567, "c": 22.251}, "sites": [["Nb", "3a", 0, 0, -0.0004], ["Sb", "3a", 0, 0, 0.2147], ["Sb", "3a", 0, 0, 0.4988], ["Sb", "3a", 0, 0, 0.7181], ["P", "9b", 0.0528, 0.6769, 0.2777], ["P", "9b", 0.0801, 0.3839, 0.7778], ["O", "9b", 0.0029, 0.1783, 0.7737], ["O", "9b", 0.0306, 0.8177, 0.9551], ["O", "9b", 0.0657, 0.8452, 0.5613], ["O", "9b", 0.0824, 0.8686, 0.2663], ["O", "9b", 0.1583, 0.7005, 0.3369], ["O", "9b", 0.1628, 0.3944, 0.1184], ["O", "9b", 0.1883, 0.4648, 0.7198], ["O", "9b", 0.2131, 0.4462, 0.8322]], "relaxed_in": "r²SCAN", "starting_structure": "a calculated one from the Alexandria database"}, "ground_state": {"method": "r²SCAN", "program": "dft", "energy_above_hull_meV_per_atom": 2, "magnetic_order": "none"}, "notes_on_the_results": {"notes": ["Without the coupling, neither edge is a threefold level that lies clear of the other bands, so no split-off energy is given.", "Spins at the valence edge: the band's two branches lie within 1 meV of each other. Near the zone-boundary point k = (0.5, 0, 0.5) they have no splitting that is linear in k, or one with a coefficient under 0.05 eV Å. The fit gives about 0.010, which is too small to be resolved here.", "Spins at the conduction edge: the band's two branches lie within 1 meV of each other. Near Γ they have no splitting that is linear in k, or one with a coefficient under 0.05 eV Å. The fit gives about 0.031, which is too small to be resolved here."]}, "run_times": {"this_property": ["r²SCAN+SOC single point with band energies (34 atoms, 25 k-points, with a search for the band edges over many further k-points): 1.7 min on 16 vCPUs (AMD EPYC)."]}}